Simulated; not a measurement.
{"formula": "Ca", "space_group": "Im-3m", "property": "dilute substitutional solute", "of": {"solute": "Si"}, "method": {"name": "r²SCAN supercell, relaxed in a fixed cell and corrected for its strain", "program": "dft", "known_error": "In pure non-magnetic metals, plain r²SCAN missed 22 measured heats of solution by 0.13 eV on average and up to 0.5, 32 changes of volume by 0.6 Å³ and up to 3.8, with transition metals' the worst, and 18 bindings with a vacancy by 0.07 eV and up to 0.2, and all three heats at saturation were 0.3 to 0.7 eV too high."}, "notes": ["One atom of Si took the place of one of Ca in a supercell of 54 atoms that repeats every 13.3 Å, and the atoms were relaxed in the fixed cell.", "The remaining notes are on the crystal's structure and ground state.", "A real form can lie above another if it is made at high pressure or temperature. DFT can also misrank two forms, as r²SCAN puts rutile above anatase, and hcp Co above bcc."], "caution": "The crystal's structure or ground state is in some doubt; see the notes after the results.", "values": {"replaces": "Ca", "heat_of_solution_from_its_element_eV": -0.04, "heat_of_solution_at_saturation_eV": 1.59, "change_of_volume_Å3_per_solute_atom": -52.4, "strongest_binding_with_a_neighbouring_vacancy_eV": null}, "structure": {"cell": {"a": 4.426}, "sites": [["Ca", "2a", 0, 0, 0]], "relaxed_in": "r²SCAN", "starting_structure": "a measured one from the Crystallography Open Database"}, "ground_state": {"method": "r²SCAN", "program": "dft", "energy_above_hull_meV_per_atom": 16, "magnetic_order": "none"}, "notes_on_the_results": {"notes": ["With a vacancy of Ca at 4.43 Å, a check fails. One Ca lies 9.6 Å away, about as far as the supercell reaches, yet its bond to one Ca, which is 9.6 Å from the defect, goes from 4.43 to 4.09 Å. So the distortion may be that of the defect and its copies together, and a lone one's may differ. So any figure below for the binding energy is only as calculated, and doesn't count as a value.", "Its heat of solution is −0.04 eV, counted from Si (space group Fd-3m), so dissolving it gives off heat. At saturation the heat is 1.59 eV, with a chemical potential, counted from the element at 0 K, of −1.63 eV for Si, in equilibrium with elemental Ca and solid Ca₂Si from the Materials Project. The higher the heat at saturation, the less dissolves.", "Relaxing moves the nearest atoms: 14 Ca by between 0.48 Å inwards and 0.17 Å outwards. The Si stays on the site, and as nearest neighbours has 14 Ca at 3.35 to 4.59 Å. By the cell's stress and the host's bulk modulus, each atom of Si would shrink the crystal by 52.4 Å³, or 121% of a mean atom's volume. For the fixed cell's strain, 0.04 eV has been taken off its energy there. For a large misfit, larger cells changed the heats by up to 0.2 eV in our three tests, and may change them by more. One Ca lies 11.5 Å away, about as far as the supercell reaches, yet its bond to one Ca, which is 7.7 Å from the defect, goes from 3.83 to 3.98 Å. So the distortion may be that of the defect and its copies together, and a lone one's may differ. This state has no moments, and no run started with one on the solute.", "Its binding energy with a vacancy of Ca at 4.43 Å is 0.37 eV, so they attract. There the Si moves 0.12 Å towards the empty site. With other neighbours it is 0.26 eV for Ca at 3.83 Å. Each is counted from the solute and the vacancy in cells of their own, with every cell corrected for its strain.", "No site between the atoms was calculated. Each cell was relaxed again after the Si, or a lone vacancy's neighbour, had been pushed 0.3 Å off its place, so that no symmetry could hold it. That gained no more than 0.02 eV. A lower form may still have been missed. Zero-point motion and the entropy of vibrations are left out.", "The remaining notes are on the crystal's structure and ground state.", "Another structure of this formula, a measured one (COD 9011033) in space group Fm-3m, lies 16 meV per atom below the crystal."]}, "run_times": {"this_property": ["Choice of a supercell: 3 s on 16 vCPUs (Intel Xeon).", "r²SCAN single point, 3 runs (1 atom, 2,916 k-points): 5 to 8 s each on 4 vCPUs (Intel Xeon), summing to 21 s.", "r²SCAN single point, 5 runs (54 k-points): from 29 s to 2.8 min (both of those: 53 atoms) on 16 vCPUs, summing to 7.3 min.", "r²SCAN relaxation in a fixed cell, 12 runs (2×2×2 k-mesh): from 14 s (53 atoms, 4 steps) to 85 s (53 atoms, 15 steps) on 16 vCPUs, summing to 10 min.", "Together these used 4.7 vCPU-hours.", "Its runs, timed or not, include those on the perfect crystal, but not any shared ones behind its elements' energies and its competing phases."]}}